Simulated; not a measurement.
{"formula": "Ba3GaS4Br", "space_group": "Pnma", "property": "refractive index and optical absorption", "method": {"name": "r²SCAN+rVV10 by independent particles, moved to HSE06's gap, without excitons, local fields, phonons or spin–orbit coupling", "program": "dft", "known_error": "In our tests on 54 crystals with direct gaps over 1.2 eV, it missed the refractive index measured below the gap by 3% on average, while Abbe numbers were about a quarter too high, and absorption near the edge was often only half the measured."}, "notes": ["The remaining notes are on the crystal's structure and ground state.", "The gap in r²SCAN+rVV10 is typically 20 to 30% too narrow, by our tests."], "values": {"refractive_index_at_long_wavelengths": 2.16, "electronic_permittivity": 4.65, "refractive_index_at_589_nm": 2.23, "refractive_index_at_589_nm_by_polarisation": {"along a": 2.23, "along b": 2.26, "along c": 2.21}, "birefringence_at_long_wavelengths": 0.05, "birefringence_at_589_nm": 0.054, "abbe_number": 21, "onset_of_direct_absorption_at_1_per_μm_eV": 4.39, "onset_above_band_gap_eV": 0.32, "onset_of_direct_absorption_at_10_per_μm_eV": 4.79, "direct_absorption_at_589_nm_per_μm": 0, "efficiency_of_an_ideal_solar_cell_0.5_μm_thick_by_direct_absorption_percent": 0.0}, "structure": {"cell": {"a": 12.38, "b": 9.638, "c": 8.455}, "sites": [["Ba", "4c", 0.0244, 0.25, 0.0845], ["Ba", "8d", 0.164, 0.0198, 0.5864], ["Ga", "4c", 0.3936, 0.25, 0.8093], ["S", "4c", 0.2136, 0.25, 0.8593], ["S", "4c", 0.4925, 0.25, 0.0355], ["S", "8d", 0.0724, 0.549, 0.1869], ["Br", "4c", 0.267, 0.25, 0.3293]], "relaxed_in": "r²SCAN+rVV10", "starting_structure": "a measured one from the Crystallography Open Database"}, "ground_state": {"method": "r²SCAN+rVV10", "program": "dft", "energy_above_hull_meV_per_atom": 0, "magnetic_order": "none"}, "notes_on_the_results": {"notes": ["Every transition is moved up by 0.60 eV, which makes the least direct gap 4.07 eV, as in HSE06. That is also its band gap.", "The transition across r²SCAN+rVV10's least direct gap, at Γ, is weak: its Kane energy 2|p|²/m is 0.42 eV, as a mean over polarisations (0.00 along a, 0.00 along b and 1.3 along c). The first transition at that point whose mean Kane energy is 1 eV or more lies 0.55 eV higher.", "Direct absorption that is under 1 per μm, but can still matter in a thick piece, begins at the least direct gap of 4.07 eV.", "Some polarisation reaches 1 per μm at 4.24 eV, and at 4.48 eV all of them do, a spread of 0.24 eV. By axis, it is first reached at 4.48 eV along a, 4.39 eV along b and 4.24 eV along c.", "Up to 11 eV, the mean ε₂, smoothed by 0.1 eV, has a peak of 8.3 at 7.1 eV.", "The onsets share the error of HSE06's gap. In our tests on crystals other than halides to which it gave 4 to 6 eV, HSE06 missed 14 measured band gaps by 0.4 eV on average, nearly always too narrow, and 28 edges of absorption by as much, either way."]}, "run_times": {"this_property": ["HSE06 single point with band energies (36 atoms, 4 k-points, bands at 5 k-points): 29 s on 32 vCPUs (AMD EPYC).", "r²SCAN+rVV10 single point with independent-particle optics (36 atoms, 24 k-points, 386 bands, k·p interpolation between the k-points): 77 s on 16 vCPUs (AMD EPYC).", "r²SCAN+rVV10 single point with independent-particle optics (36 atoms, 24 k-points, 1 k-point for the optics, 136 empty bands): 45 s on 16 vCPUs (AMD EPYC).", "Together these used 48 vCPU-minutes."]}}